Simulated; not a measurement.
{"formula": "Ba4LaCrTi4O15", "space_group": "Cmmm", "property": "effective masses", "method": {"name": "r²SCAN+U without spin–orbit coupling or phonons, as the bare bands' conductivity masses, averaged over each edge's carriers at 300 K", "program": "The DFT code and BoltzTraP2 26.3.1"}, "notes": ["A carrier's mass is the harmonic mean over directions.", "The distance to the next band is the least at one k-point, among the states within 0.1 eV of the edge.", "The moments are held in their order, which a real crystal may have lost at 300 K. Another order, even of nearly the same energy, can halve or double a heavy mass.", "Values are capped at 50 mₑ. A heavier mass is only rough, and the interpolation's noise can make it far too light.", "The calculated cell is nearly 10 copies of a smaller one. That folds the bands, so the next band can be the same one, brought from another wavevector.", "These masses can depend strongly on the U, and with the same U two codes differed by a quarter in one of our tests. Real carriers in such a crystal may hop as small polarons, which are left out.", "The remaining notes are on the crystal's structure and ground state.", "In our tests on oxides, the gap in r²SCAN with a U missed measured ones by 0.5 eV on average, and was about as often too wide as too narrow.", "r²SCAN+U can choose the wrong magnetic order, or give one to a crystal that really has none."], "caution": "Some of these results are doubtful; see the notes after them.", "values": {"electron_mass_mₑ": 1.7, "electron_masses_by_direction_mₑ": {"along c": 0.65, "along a": 5.9, "along b": 19}, "electron_density_of_states_mass_mₑ": 3.7, "effective_density_of_conduction_states_at_300_K_per_cm3": 1.8e+20, "distance_to_the_next_conduction_band_of_its_spin_eV": 0.0, "hole_mass_mₑ": 10, "hole_masses_by_direction_mₑ": {"along c": 4.6, "along a": 13, "along b": "over 50"}, "hole_density_of_states_mass_mₑ": 16, "effective_density_of_valence_states_at_300_K_per_cm3": 1.6e+21, "distance_to_the_next_valence_band_of_its_spin_eV": 0.0}, "structure": {"cell": {"a": 5.635, "b": 28.023, "c": 3.975}, "sites": [["Ba", "4i", 0, 0.1996, 0], ["Ba", "4i", 0, 0.4019, 0], ["La", "2a", 0, 0, 0], ["Cr", "2c", 0.5, 0, 0.5], ["Ti", "4j", 0, 0.098, 0.5], ["Ti", "4j", 0, 0.3006, 0.5], ["O", "2b", 0.5, 0, 0], ["O", "4f", 0.25, 0.25, 0.5], ["O", "4i", 0, 0.0958, 0], ["O", "4i", 0, 0.3004, 0], ["O", "8q", 0.2359, 0.0477, 0.5], ["O", "8q", 0.2496, 0.3511, 0.5]], "relaxed_in": "r²SCAN+U (U = 1 eV on Cr and 1.4 eV on Ti)", "starting_structure": "a calculated one from the Alexandria database"}, "ground_state": {"method": "r²SCAN+U", "program": "dft", "energy_above_hull_meV_per_atom": 8, "magnetic_order": "antiferromagnetic"}, "notes_on_the_results": {"notes": ["Holes: 4.57 mₑ along c, 12.6 along a and 2100 along b, with a harmonic mean of 10.0. Their density-of-states mass, with all bands and valleys, is 15.7 mₑ. Two bands of one spin meet at the edge."], "on_the_method": {"known_error": "We have no test on magnets or on bands as narrow as its holes', whose masses depend strongly on the functional and the U, and whose real carriers often hop as small polarons."}}, "run_times": {"this_property": ["r²SCAN+U single point with band energies, 10 runs (50 atoms, 72 k-points, spin-polarised): from 71 s (bands at 1 k-point) to 5.7 min (bands at 224 k-points) on 16 vCPUs (AMD EPYC), summing to 33 min.", "BoltzTraP2, band interpolation and Boltzmann transport (50 atoms, 16 bands, 476 irreducible k-points): 15 s on 4 vCPUs (AMD EPYC).", "Together these used 8.7 vCPU-hours."]}}